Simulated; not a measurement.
{"formula": "CaCePt2As2", "space_group": "P-3m1", "property": "magnetic ground state among collinear orders", "method": {"name": "r²SCAN", "program": "dft", "known_error": "On compounds of Ce, Yb and the actinides in our tests, it told rightly whether a magnet has a net moment or is an antiferromagnet in 29 of 41, and gave moments to 30 of 43 that have no magnetic order. Its competing phases and elements may have used any of our builds. Put on one zero, their energies agreed within 0.13 meV per atom in nine of ten, but about one magnetic run in fifty ended in another state."}, "notes": ["The moments are spins alone, and a site's is that within a sphere whose radius is about 0.4 of its atom's shortest bond.", "The values with spin–orbit coupling rest on a further run, with no atom moved and the spins started along c. All the others leave it out. A small change in Ce's spin doesn't show that the coupling matters little.", "The polarisation is averaged over about 0.1 eV.", "r²SCAN leaves the 4f electron of trivalent Ce at the Fermi level, which can make an insulator a metal. A partly filled 4f shell has several states in r²SCAN, and a calculation can end in one that is up to 0.1 eV per atom above the lowest.", "r²SCAN can give a metal moments that are too large, or that the real one lacks, and can choose the wrong order.", "The moment on Ce is the spin alone, without the orbital moment, which opposes the spin and is usually larger."], "caution": "Some of these results are doubtful; see the notes after them.", "structure": {"cell": {"a": 4.284, "c": 8.125}, "sites": [["Ca", "1a", 0, 0, 0], ["Ce", "1b", 0, 0, 0.5], ["Pt", "2d", "1/3", "2/3", 0.2534], ["As", "2d", "1/3", "2/3", 0.7507]], "relaxed_in": "r²SCAN", "starting_structure": "a calculated one from the Alexandria database"}, "values": {"magnetic_order": "ferromagnetic", "kind_of_order_is_decided_in_this_method": false, "net_moment_μB_per_formula_unit": 0.79, "magnetisation_T": 0.072, "site_moments_μB": {"Ce": 0.86}, "spin_polarisation_at_fermi_level_percent": 74, "with_spin_orbit": {"sizes_of_spin_moments_μB": {"Ce": 0.81}, "net_spin_moment_μB_per_formula_unit": 0.75}, "without_it_on_the_same_k_points": {"sizes_of_spin_moments_μB": {"Ce": 0.81}, "net_spin_moment_μB_per_formula_unit": 0.68}, "list_of_orders": [{"order": "parallel spins", "energy_meV_per_magnetic_atom": 0}, {"order": "spins opposed in none of the Ce–Ce pairs at 4.29 Å, none at 7.42 Å and all at 8.10 Å", "energy_meV_per_magnetic_atom": 3.4}, {"order": "spins opposed in 2/3 of the Ce–Ce pairs at 4.29 Å, 2/3 at 7.42 Å and none at 8.10 Å", "energy_meV_per_magnetic_atom": 5.5}, {"order": "spins opposed in 2/3 of the Ce–Ce pairs at 4.29 Å, 1/3 at 7.42 Å and all at 8.10 Å", "energy_meV_per_magnetic_atom": 6.3}]}, "ground_state": {"method": "r²SCAN", "program": "dft", "energy_above_hull_meV_per_atom": 0}, "notes_on_the_results": {"notes": ["By their coarse meshes of k-points, the list's energies can be several meV off.", "The magnetic order is undecided, since the lowest states are too close to rank with confidence. One of them has opposed spins and no net moment, and the values are for another.", "This is the lowest state found from six collinear starts. The list's distances and energies, per Ce, are from rougher runs with fewer k-points, on the structure relaxed from parallel spins. With the two compared states relaxed and with the full k-points, the best other state lies 2.8 meV per Ce higher. The list leaves out further states, from +6.5 up."]}}